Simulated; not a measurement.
{"material": "amorphous SiO₂/largely crystalline HfO₂ with an oxide layer of 75% Ga and 25% Te", "family": "dipole layers between amorphous silica and largely crystalline hafnia", "design": {"dopant": "Te", "codopant": "Ga", "share": 75}, "added_cations_1e14_per_cm2": {"Ga": 5.44, "Te": 1.81}, "method": "Learned potentials made this structure. NEP89 quenched the two films, and PET-MAD relaxed them, and then, with every mass set to 25 u, melted the middle of the stack at 5000 K, held it at 3200 K for 4.5 ps, cooled it to 1400 K in 9 ps and then to 100 K, and relaxed it. r²SCAN at 500 eV (PAW, Γ point, dipole correction) then relaxed it for up to 12 steps, towards 0.12 eV/Å. Atoms tagged 0 stayed where the potentials put them, and those tagged 2 moved as one body. The undoped stacks' and crystalline oxides' values were calculated beforehand in the DFT code, with the same PAW files. A threshold shift is the vacuum step of a blank, which is the same stack with a layer of HfO₂, less this stack's.", "check_against_measurements": "This method missed its check: for six elements, differences between mean shifts were 0.32 V off, where 0.25 was allowed and predicting no change gives 0.44. That supports a large change's direction, and not its size. The other quantities are unchecked. No measured shift was compared for Ga. No measured shift was compared for Te.", "limits": "There is no silicon channel, gate metal or fixed charge, and the layer was put at the interface by hand. The potentials have no explicit long-range electrostatics. PET-MAD's energies favour large dipoles more than r²SCAN's do, so it probably exaggerates differences between layers. The slab's free faces can set its gap. The melt's height is fixed by an assumed volume for each oxide, which the added thickness mostly repeats.", "note": "This is one small glass. Its step scatters from glass to glass by 0.6 to 1.2 V, depending on the layer, so only the mean of many is a prediction. A state's shares are as the DFT code divides it among the atoms, and another division would give other shares.", "zero_of_the_shifts": "The blank only adds HfO₂ to HfO₂, which should shift nothing, yet its vacuum step lies 0.26 ± 0.05 V from that of the stack with no layer, for an unknown cause. So the zero of these shifts is unsure by about that much, and those from the blank were mostly more negative than the measured ones. This layer's mean shift is negative from the blank and positive from the stack with no layer, so the calculation doesn't show which way it moves a threshold.", "threshold_shift_of_all_cells_V": {"mean": -0.071, "standard_error": 0.067, "cells": 128, "mean_from_the_stack_with_no_layer": 0.193}, "r2SCAN": {"vacuum_step_hafnia_less_silica_eV": -2.433, "slab_gap_eV": 3.722, "highest_filled_state_shares": {"O": 0.93, "Si": 0.03, "Hf": 0.0, "Ga": 0.01, "Te": 0.03}, "lowest_empty_state_shares": {"O": 0.47, "Si": 0.01, "Hf": 0.13, "Ga": 0.06, "Te": 0.33}, "threshold_shift_V": 0.939, "largest_force_left_eV_per_angstrom": 0.138, "dopants": {"Ga": {"effective_coordination_number": 3.69, "oxygen_bond_angstrom": 1.825, "share_of_its_oxygens_on_Si": 0.37, "share_of_its_oxygens_on_Hf": 0.53}, "Te": {"effective_coordination_number": 3.51, "oxygen_bond_angstrom": 1.966, "share_of_its_oxygens_on_Si": 0.14, "share_of_its_oxygens_on_Hf": 0.86}}, "Si_O_Si_bridges": 44, "oxygens_on_one_Si": 8, "O_O_bonds": 0}, "HSE06_on_that_structure": {"vacuum_step_hafnia_less_silica_eV": -2.544, "slab_gap_eV": 4.809}, "structure_from_the_learned_potentials": {"cell_angstrom": [10.5, 10.5, 29.0], "elements": "O Si Si O O Si Si O O Si O O Si O O O O O Si O O O O O O O O O Si O O Si O O O Si Si O O O Si O O O Si O O Si O O Si Si Si O Si O O O O Si O O Si Si Si O Si Si O O O O Hf Hf O Hf Hf O O O Hf Hf O O O O O O O O O O Hf O O O Hf Hf Hf O O O O O O Hf O Hf O O O O O O O O O Hf Hf Hf O O O Hf O O O Hf O O Hf Hf Hf O O Hf O O Hf O O Hf O Hf O Ga O O Ga O Ga Ga Ga Ga O O O O Te O O O O O Te", "tags": "100010111110100100110000101010101110111100001000010111000110101000100110121112112212122212122221121221112221121211222221211111121211212222111122111111111111111111111", "positions_angstrom": [[10.085, 0.051, 10.071], [2.773, 7.508, 6.173], [5.548, 6.995, 6.977], [3.584, 1.217, 7.918], [2.846, 10.147, 12.742], [3.217, 6.475, 8.683], [10.499, 5.042, 10.656], [2.741, 1.148, 10.471], [4.75, 10.153, 9.829], [5.835, 7.953, 12.911], [8.253, 2.422, 9.466], [2.497, 7.604, 7.772], [2.39, 1.048, 12.068], [8.548, 8.969, 6.015], [0.393, 4.509, 6.751], [10.267, 9.008, 12.189], [6.854, 7.806, 7.489], [10.115, 5.268, 9.114], [4.021, 1.055, 9.479], [4.332, 8.19, 13.555], [9.142, 8.653, 8.585], [6.147, 5.694, 6.215], [2.276, 0.732, 5.785], [8.913, 0.657, 7.552], [1.481, 4.426, 10.828], [10.33, 0.14, 5.408], [0.762, 1.062, 12.172], [8.212, 4.478, 7.459], [10.101, 0.052, 11.707], [4.796, 1.503, 5.635], [9.365, 4.068, 11.208], [2.027, 4.667, 6.705], [2.937, 6.56, 10.28], [8.802, 0.505, 12.638], [5.147, 2.173, 9.862], [0.05, 9.358, 9.006], [5.403, 3.758, 9.657], [3.051, 2.221, 12.887], [6.813, 8.64, 14.053], [1.955, 7.731, 12.483], [6.69, 4.342, 6.916], [7.545, 0.778, 5.292], [4.416, 7.71, 6.021], [2.776, 3.269, 6.295], [6.041, 10.192, 10.85], [5.593, 3.934, 8.058], [2.401, 5.958, 5.737], [9.656, 5.201, 7.567], [9.346, 6.672, 6.956], [5.746, 0.616, 12.156], [8.824, 0.057, 6.02], [2.923, 5.139, 11.142], [0.693, 7.86, 11.492], [0.938, 8.383, 9.957], [1.202, 10.078, 6.113], [2.55, 5.073, 8.193], [4.798, 6.534, 8.337], [10.424, 6.453, 11.445], [4.128, 4.383, 10.373], [6.364, 1.635, 6.048], [6.763, 4.343, 10.3], [6.475, 1.238, 7.631], [7.974, 3.366, 10.8], [3.366, 1.736, 6.402], [7.773, 1.135, 8.614], [0.888, 9.844, 7.703], [2.79, 8.712, 13.47], [8.456, 7.984, 7.281], [6.737, 3.186, 5.804], [3.124, 5.186, 12.723], [7.284, 0.09, 9.832], [1.851, 8.677, 5.519], [4.734, 3.142, 19.573], [4.633, 2.164, 23.283], [8.302, 9.778, 18.246], [8.371, 3.023, 16.07], [9.725, 5.817, 17.725], [2.882, 1.016, 23.707], [9.848, 1.971, 19.8], [6.424, 4.547, 19.984], [2.88, 10.082, 22.179], [6.386, 10.08, 22.178], [0.722, 9.617, 17.712], [4.633, 3.417, 21.701], [4.556, 9.774, 18.265], [6.385, 8.708, 23.648], [9.883, 8.707, 23.659], [8.144, 8.669, 21.696], [0.869, 2.124, 17.781], [2.881, 6.269, 23.708], [4.659, 7.033, 18.092], [4.633, 0.693, 21.892], [9.88, 4.827, 22.184], [8.132, 5.945, 21.888], [6.384, 1.016, 23.706], [2.728, 9.908, 19.925], [8.26, 8.277, 19.563], [4.632, 7.415, 23.28], [3.022, 5.866, 18.532], [1.125, 8.669, 21.696], [8.135, 3.419, 21.699], [10.036, 9.781, 20.035], [8.095, 1.762, 17.814], [6.437, 1.987, 19.758], [1.132, 0.696, 21.89], [2.88, 4.828, 22.186], [4.632, 5.942, 21.893], [1.02, 3.298, 19.575], [6.409, 9.742, 19.999], [6.384, 3.457, 23.654], [2.603, 3.756, 15.487], [8.135, 0.696, 21.887], [1.29, 4.751, 18.039], [10.07, 7.209, 19.365], [1.132, 3.418, 21.704], [2.879, 8.708, 23.647], [6.383, 6.267, 23.706], [8.135, 2.163, 23.281], [6.383, 4.829, 22.183], [4.718, 8.322, 19.667], [4.634, 8.668, 21.696], [2.85, 4.503, 20.084], [2.869, 2.046, 19.615], [6.453, 0.322, 18.246], [7.107, 1.486, 14.673], [4.743, 1.696, 17.969], [9.828, 4.514, 19.879], [8.134, 7.415, 23.279], [2.105, 8.782, 14.952], [9.878, 3.455, 23.657], [8.102, 3.156, 19.559], [9.88, 0.555, 18.333], [1.129, 7.416, 23.28], [9.525, 1.314, 15.529], [9.88, 6.263, 23.708], [9.883, 10.077, 22.181], [9.883, 1.012, 23.708], [1.13, 5.944, 21.892], [1.192, 8.439, 19.501], [7.919, 4.353, 17.812], [8.019, 6.947, 17.947], [6.32, 5.83, 18.233], [2.883, 3.458, 23.659], [1.132, 2.162, 23.286], [6.152, 8.668, 11.484], [1.111, 8.237, 16.344], [6.428, 9.688, 16.562], [7.494, 2.756, 12.169], [1.208, 3.484, 16.492], [6.089, 6.341, 15.961], [3.319, 3.733, 13.81], [6.118, 2.135, 13.105], [6.198, 5.207, 14.318], [6.311, 8.128, 15.732], [7.613, 4.269, 14.893], [2.924, 7.25, 20.043], [6.447, 7.216, 19.827], [4.611, 4.519, 18.118], [3.12, 0.608, 18.288], [6.117, 6.368, 12.943], [10.254, 7.033, 16.328], [5.206, 3.601, 13.923], [1.957, 7.434, 17.792], [10.007, 4.126, 16.316], [8.415, 0.101, 14.483]]}, "structure_after_r2SCAN": {"cell_angstrom": [10.5, 10.5, 29.0], "elements": "O Si Si O O Si Si O O Si O O Si O O O O O Si O O O O O O O O O Si O O Si O O O Si Si O O O Si O O O Si O O Si O O Si Si Si O Si O O O O Si O O Si Si Si O Si Si O O O O Hf Hf O Hf Hf O O O Hf Hf O O O O O O O O O O Hf O O O Hf Hf Hf O O O O O O Hf O Hf O O O O O O O O O Hf Hf Hf O O O Hf O O O Hf O O Hf Hf Hf O O Hf O O Hf O O Hf O Hf O Ga O O Ga O Ga Ga Ga Ga O O O O Te O O O O O Te", "tags": "100010111110100100110000101010101110111100001000010111000110101000100110121112112212122212122221121221112221121211222221211111121211212222111122111111111111111111111", "positions_angstrom": [[10.161, 0.057, 10.065], [2.773, 7.508, 6.173], [5.548, 6.995, 6.977], [3.584, 1.217, 7.918], [3.022, 9.995, 12.347], [3.217, 6.475, 8.683], [10.508, 5.029, 10.646], [2.834, 1.303, 10.462], [4.752, 10.141, 9.736], [6.023, 7.666, 12.428], [8.332, 2.434, 9.371], [2.497, 7.604, 7.772], [2.5, 0.984, 12.017], [8.548, 8.969, 6.015], [0.393, 4.509, 6.751], [10.39, 8.981, 12.201], [6.854, 7.806, 7.489], [10.115, 5.268, 9.114], [4.08, 1.084, 9.446], [4.566, 8.007, 13.118], [9.142, 8.653, 8.585], [6.147, 5.694, 6.215], [2.276, 0.732, 5.785], [8.913, 0.657, 7.552], [1.497, 4.429, 10.831], [10.33, 0.14, 5.408], [0.881, 0.994, 12.192], [8.212, 4.478, 7.459], [10.215, 0.017, 11.683], [4.796, 1.503, 5.635], [9.398, 4.031, 11.208], [2.027, 4.667, 6.705], [2.99, 6.534, 10.28], [8.894, 0.433, 12.549], [5.259, 2.138, 9.873], [0.05, 9.358, 9.006], [5.454, 3.735, 9.648], [3.112, 2.001, 13.074], [7.113, 8.237, 13.524], [2.029, 7.605, 12.378], [6.69, 4.342, 6.916], [7.545, 0.778, 5.292], [4.416, 7.71, 6.021], [2.776, 3.269, 6.295], [6.085, 10.037, 10.68], [5.593, 3.934, 8.058], [2.401, 5.958, 5.737], [9.656, 5.201, 7.567], [9.346, 6.672, 6.956], [5.849, 0.285, 12.11], [8.824, 0.057, 6.02], [2.964, 5.1, 11.094], [0.731, 7.806, 11.451], [0.937, 8.344, 9.926], [1.202, 10.078, 6.113], [2.55, 5.073, 8.193], [4.798, 6.534, 8.337], [10.405, 6.434, 11.443], [4.138, 4.307, 10.331], [6.364, 1.635, 6.048], [6.82, 4.32, 10.276], [6.475, 1.238, 7.631], [8.038, 3.328, 10.708], [3.366, 1.736, 6.402], [7.773, 1.135, 8.614], [0.888, 9.844, 7.703], [3.058, 8.595, 13.13], [8.456, 7.984, 7.281], [6.737, 3.186, 5.804], [3.246, 5.108, 12.663], [7.337, 0.064, 9.776], [1.851, 8.677, 5.519], [5.009, 2.799, 18.893], [4.944, 1.763, 22.599], [8.58, 9.52, 17.549], [8.652, 2.794, 15.489], [10.01, 5.605, 16.959], [3.193, 0.614, 23.023], [10.151, 1.601, 19.071], [6.746, 4.192, 19.316], [3.191, 9.68, 21.496], [6.696, 9.678, 21.494], [1.01, 9.301, 17.105], [4.944, 3.016, 21.017], [4.893, 9.473, 17.61], [6.696, 8.306, 22.964], [10.194, 8.305, 22.975], [8.455, 8.268, 21.012], [1.221, 1.829, 17.103], [3.191, 5.867, 23.024], [4.933, 6.722, 17.388], [4.944, 0.291, 21.208], [10.191, 4.425, 21.5], [8.443, 5.543, 21.204], [6.695, 0.614, 23.022], [3.054, 9.501, 19.225], [8.556, 7.998, 18.863], [4.943, 7.013, 22.596], [3.307, 5.49, 17.78], [1.435, 8.267, 21.012], [8.446, 3.018, 21.015], [10.295, 9.374, 19.366], [8.298, 1.546, 17.227], [6.7, 1.634, 19.153], [1.443, 0.294, 21.207], [3.19, 4.426, 21.502], [4.942, 5.54, 21.209], [1.288, 2.947, 18.928], [6.736, 9.39, 19.326], [6.695, 3.055, 22.97], [3.026, 3.918, 15.362], [8.446, 0.294, 21.204], [1.434, 4.489, 17.502], [10.333, 6.847, 18.644], [1.442, 3.016, 21.02], [3.189, 8.306, 22.964], [6.693, 5.865, 23.023], [8.446, 1.761, 22.598], [6.693, 4.427, 21.499], [4.97, 7.966, 18.973], [4.944, 8.266, 21.012], [3.178, 4.113, 19.365], [3.172, 1.634, 18.962], [6.748, 0.068, 17.648], [7.339, 1.267, 14.472], [5.022, 1.385, 17.284], [10.106, 4.117, 19.33], [8.445, 7.013, 22.595], [2.568, 8.766, 14.663], [10.189, 3.053, 22.974], [8.402, 2.839, 18.915], [10.16, 0.286, 17.519], [1.44, 7.014, 22.596], [9.776, 0.807, 15.32], [10.19, 5.862, 23.024], [10.194, 9.675, 21.498], [10.193, 0.61, 23.025], [1.441, 5.542, 21.208], [1.458, 8.071, 18.841], [8.282, 4.109, 17.162], [8.282, 6.724, 17.211], [6.624, 5.528, 17.584], [3.193, 3.056, 22.975], [1.442, 1.76, 22.602], [6.261, 8.445, 11.035], [1.386, 7.985, 15.733], [6.722, 9.449, 15.87], [7.564, 2.536, 11.967], [1.506, 3.266, 15.946], [6.35, 6.023, 15.394], [3.599, 3.637, 13.648], [6.266, 1.844, 12.92], [6.484, 4.948, 13.773], [6.57, 7.804, 15.206], [7.94, 4.076, 14.334], [3.22, 6.846, 19.332], [6.729, 6.884, 19.144], [4.969, 4.199, 17.47], [3.424, 0.256, 17.596], [6.209, 6.073, 12.403], [10.508, 6.82, 15.562], [5.434, 3.375, 13.635], [2.185, 7.056, 17.122], [10.341, 3.838, 15.572], [8.494, -0.271, 14.282]]}, "run_times": ["melt and quench of 2 cells with the learned potential PET-MAD, 64 runs (165 atoms): 2,039 to 6,008 s each on 4 vCPUs (AMD EPYC, Intel Xeon).", "r²SCAN relaxation, 128 runs (165 atoms): 120 to 684 s each on 16 vCPUs (AMD EPYC, Intel Xeon).", "HSE06 single point, 4 runs (165 atoms): 611 to 783 s each on 16 vCPUs (AMD EPYC)."]}